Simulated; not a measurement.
{"formula": "Hf2SeS2", "space_group": "Immm", "property": "optical response and colour of a metal", "method": {"name": "r²SCAN", "program": "dft", "known_error": "In our tests on 21 metals, its reflectance near 633 nm missed the measured one by 4 percentage points in the median, but by 19 to 28 in copper, TiN and AuAl₂, and in an earlier test by 38 in VN."}, "notes": ["The spectrum is that of independent particles, without local fields or spin–orbit coupling. The free electrons' damping isn't calculated, but taken as 0.1 eV. The transitions between bands are smeared by 0.1 eV, and their lifetimes, which would smooth peaks and dips, are left out.", "A reflectance is a flat surface's at normal incidence, and the colour is that of its mirror reflection in daylight. They and ε are means over polarisations. The film is free-standing and has that mean ε, and the sunlight is AM1.5G. The sphere is far smaller than the wavelength, and a value for a range is a mean over photon energy. The dip is the lowest clear local minimum from 390 to 750 nm, and its place is only rough.", "The lowest plasmon is taken as the first energy at which ε₁ rises through zero with an ε₂ under 2, or under 5 if that zero is sharp. The strongest peak of energy loss can lie far higher."], "values": {"unscreened_plasma_energy_of_free_electrons_eV": 4.84, "least_unscreened_plasma_energy_over_polarisations_eV": 2.78, "polarisation_of_plasmon_and_onset": "along b", "lowest_plasmon_eV": 2.21, "interband_onset_eV": null, "width_of_clear_window_above_plasmon_eV": 0.16, "reflectance_percent": {"450 nm": 27, "550 nm": 23, "633 nm": 45, "650 nm": 45}, "permittivity_at_633_nm": {"ε1": 4.2, "ε2": 4.2}, "dip_in_reflectance": {"wavelength_nm": 520, "reflectance_percent": 21}, "interband_ε2": {"0.5 eV": 21, "0.75 eV": 8.6, "1 eV": 6.9, "1.25 eV": 3.8, "1.5 eV": 1.8, "2 eV": 4.5, "3 eV": 7.3, "5 eV": 6.7}, "colour_CIELAB": {"L*": 61, "a*": 22, "b*": 5, "C*": 22}, "sunlight_absorbed_by_an_opaque_piece_percent": 49, "daylight_through_a_10_nm_film_percent": 59, "width_of_hyperbolic_range_eV": 0.57, "absorption_of_a_small_sphere_in_water_um2_per_um3": {"400 to 700 nm": 21, "700 to 1350 nm": 12}, "mean_interband_ε2_from_800_to_2500_nm": 7.1}, "structure": {"cell": {"a": 3.679, "b": 5.043, "c": 11.198}, "sites": [["Hf", "4i", 0, 0, 0.1734], ["Se", "2b", 0, 0.5, 0.5], ["S", "4j", 0.5, 0, 0.3352]], "relaxed_in": "r²SCAN", "starting_structure": "a calculated one from the Alexandria database"}, "ground_state": {"method": "r²SCAN", "program": "dft", "energy_above_hull_meV_per_atom": 97, "magnetic_order": "none"}, "notes_on_the_results": {"notes": ["The free electrons' plasma energy is 4.84 eV (4.6 along a, 6.4 along b and 2.8 along c). The plasmon is given for light polarised along b, where the crystal conducts best. With the transitions between bands, the lowest plasmon lies at 2.21 eV, where that polarisation's ε₁ rises through zero and ε₂, with the free electrons' part, is 0.98. By axis, the lowest plasmons are: 1.66 eV along a, 2.21 eV along b and none under 8 eV (a zero at 1.37 eV is too damped) along c.", "Up to 8 eV, the mean ε₂ of the transitions between bands has local peaks of 8.0 at 3.2 eV and 7.9 at 6.9 eV. For light polarised along b, the ε₂ of the transitions between bands is already over 1 at 0.3 eV, the lowest energy that is looked at, so no onset is given. But it falls under 1 higher up. Counting only energies below 5 eV, it stays there longest from 1.47 eV, and that stretch ends at 2.37 eV. It stays under 1 from the plasmon up to 2.37 eV, which is a clear window of 0.16 eV.", "At 633 nm, by axis, ε is 4.4 + 4.8i along a, −3.4 + 1.0i along b and 12 + 6.7i along c. Depending on the polarisation, it reflects 23% along a, 79% along b and 34% along c, a contrast of 56 points.", "Between 0.5 and 5 eV, a small sphere of it in water absorbs with its most prominent peak at 1.95 eV, where its cross-section for each volume is 74 μm² per μm³ and ε is −3.6 + 1.0i for the polarisation that absorbs most. The sphere's plasmon needs ε₁ near −3.5 and a small ε₂.", "From 1.50 eV to 2.07 eV the crystal is hyperbolic: ε₁ is negative for one polarisation and positive for another, and in both larger in size than ε₂. The loss matters least at 1.76 eV, where ε is 1.9 + 2.6i along a, −6.7 + 1.3i along b and 8.1 + 2.4i along c. Its lower end is set by the positive ε₁, and just beyond it ε is 2.6 + 2.9i along c. Its upper end is set by the positive ε₁, and just beyond it ε is 9.5 + 9.8i along c."]}, "run_times": {"this_property": ["r²SCAN single point with independent-particle optics (5 atoms, 576 k-points, 83 bands, k·p interpolation between the k-points): 39 s on 4 vCPUs (AMD EPYC)."]}}